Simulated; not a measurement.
{"formula": "Pt3Ge2", "space_group": "Pnma", "property": "plasma frequency and Fermi velocity", "method": {"name": "r²SCAN", "program": "The DFT code and BoltzTraP2 26.3.1", "known_error": "In our tests on 28 metals, its plasma frequencies missed the measured ones by 13% in the median and were mostly too high, most of all in the magnets Fe and FeSn, at 1.7 and 2.6 times the measured."}, "notes": ["BoltzTraP2 interpolated the bands from 2800 irreducible k-points. The sums over the Fermi surface are at 300 K, without spin–orbit coupling. The plasma frequency is Drude's, unscreened. All electrons are taken to have one mean free path λ, which isn't calculated. Correlations that make electrons heavier are left out."], "structure": {"cell": {"a": 12.304, "b": 7.576, "c": 6.913}, "sites": [["Pt", "4c", 0.2152, 0.25, 0.1515], ["Pt", "4c", 0.2169, 0.25, 0.5936], ["Pt", "8d", 0.0889, 0.5593, 0.1272], ["Pt", "8d", 0.0911, 0.5583, 0.6241], ["Ge", "4c", 0.0063, 0.25, 0.1271], ["Ge", "4c", 0.0088, 0.25, 0.6216], ["Ge", "8d", 0.2462, 0.0243, 0.8744]], "relaxed_in": "r²SCAN", "starting_structure": "a measured one from the Crystallography Open Database"}, "values": {"plasma_frequency_eV": 3.66, "rms_fermi_velocity_1e5_m_per_s": 5.25, "resistivity_times_mean_free_path_1e-16_ohm_m2": 20.7, "lowest_plasma_frequency_eV": 3.01, "highest_plasma_frequency_eV": 4.41, "resistivity_times_mean_free_path_along_best_axis_1e-16_ohm_m2": 15.0, "resistivity_times_mean_free_path_along_worst_axis_1e-16_ohm_m2": 28.4}, "ground_state": {"method": "r²SCAN", "program": "dft", "energy_above_hull_meV_per_atom": 5, "magnetic_order": "none"}, "notes_on_the_results": {"notes": ["The plasma frequency is 4.41 eV along c, 3.41 along a and 3.01 along b, with a root mean square of 3.66.", "The resistivity times λ is 15.0 × 10⁻¹⁶ Ω m² along c, 23.2 along a and 28.4 along b, with a harmonic mean of 20.7."]}, "run_times": {"this_property": ["r²SCAN single point with band energies, 21 runs (40 atoms, 72 k-points): from 51 s (bands at 30 k-points) to 4.6 min (bands at 350 k-points) on 16 vCPUs (AMD EPYC), summing to 65 min.", "BoltzTraP2, band interpolation and Boltzmann transport, 6 runs (40 atoms, 14 bands): from 3 s (30 irreducible k-points) to 61 s (2,800 irreducible k-points) on 4 vCPUs (AMD EPYC), summing to 87 s.", "Together these used 17 vCPU-hours."]}}